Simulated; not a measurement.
{"property": "capture of carriers at a defect's level", "host": "zinc-blende GaAs", "formula": "GaAs", "space_group": "F-43m", "defect": "Rh on a site of Ga", "symbol": "Rh_Ga", "level": "(+2/+1)", "series": ["Capture at the levels of Rh_Ga in zinc-blende GaAs", "Capture at the (+2/+1) level of Rh_Ga in zinc-blende GaAs, alone and with a neighbouring defect", "Capture at the (+2/+1) level of defects on a site of Ga in zinc-blende GaAs", "Capture at the (+2/+1) level of Rh on a cation's site, in several hosts"], "method": "Every value is calculated by DFT, and not measured, in our plane-wave PAW DFT code. Each is under its method's name: the screened hybrid HSE06; DD-r²SCAN, which is r²SCAN with a share of 1/ε∞ = 0.086 of unscreened exact exchange; the middle-range hybrid HISS; or plain r²SCAN, whose gap is too narrow. The cell has 216 sites, on r²SCAN's lattice, with one mean-value k-point and smooth cutoffs centred on 360 eV (HSE06 and HISS) and 450 eV (DD-r²SCAN and r²SCAN). The defect's runs and the band edges take large frozen cores for As. Each charge's start came from a search of many sites, shapes and spins in r²SCAN and HSE06. HSE06 relaxed those starts. To find two states that a downhill path joins, one charge's structure is then given the other charge and relaxed. Each method relaxed both states at those spins, and followed each along the line through the minima, with closed shells kept unpolarised. Lower electronic states were searched for at both minima's structures, and not at the other points. The points take a looser SCF tolerance than the default, which moved a test's energy by under 0.2 meV. Where the carrier leaves its orbital on the defect, the difference of the two curves is extended as a straight line. Levels have Kumagai and Oba's correction (Phys. Rev. B 89, 195205), and count from that method's own band edges. The ions beyond the cell are added, as a second vibration that a point charge displaces, to the relaxation energies, Huang–Rhys factors, light, barriers and cross-sections. Cross-sections follow Alkauskas, Yan and Van de Walle (Phys. Rev. B 90, 075202), on each method's anharmonic curves. All take HSE06's electron–phonon coupling with the bands within 26 meV of the edge, uncorrected for the cell's charge, and a point charge's Sommerfeld factor at HSE06's harmonic mean mass. That analysis is by our own code. There is no spin–orbit coupling, dispersion term, vibrational entropy or narrowing of the gap by vibrations.", "lab_check": {"result": "This kind missed most of the marks that were set before it was compared with measurements. Only its levels passed. The figures are HSE06's, mostly for Si, Ge and GaN, and no gate oxide or silicon nitride was checked.", "levels": "Passed in HSE06 and DD-r²SCAN, and missed in the other two. 55 of 57 were found, and missed by 0.13 eV on average (10% of the gap), and by up to 0.67. DD-r²SCAN's missed by 0.13, HISS's by 0.18 and r²SCAN's by 0.28. Differences within a host missed by 0.14 eV, which is 90% of their mean size, though those over 0.2 eV had the right sign in 93% of pairs. The only three in oxides (Ga₂O₃ and ZnO) were all about 0.4 eV too shallow (34 to 71% of their depth). HSE06's gaps of GaN and AlN are 8% too narrow, and the other hybrids' 5 to 16% too wide. Oxides' gaps may be further off.", "relaxation_energies": "Missed. 20 were too large by 0.17 eV on average (53% of the measured mean), as an offset and not a factor, and the other hybrids' were larger still. In GaN about 0.07 eV of that comes from how the measured ones are defined. Changes within a host were good to 28%, and those over 0.1 eV had the right sign in 96% of pairs. Ten phonon energies were 37% too low, largely as they leave out the ions beyond the cell.", "light": "Missed. All 16 energies were too low, by 0.45 eV on average (17%; DD-r²SCAN's missed by 12% and HISS's by 11%) and by up to 1.3 in ZnO, though changes over 0.2 eV within a host all had the right sign. Ten widths in GaN were within 11% on average, but their order was unreliable.", "cross_sections": "Missed badly. 30 of 44 got a value. The 16 that release under three times their relaxation energy were off by a median factor of 10, and by up to 10⁵. The other 14 were off by a median factor of about 6,000, and by up to 10¹⁰ or more, nearly all too low, as were all 7 at attractive centres.", "barriers": "Missed. The cross-sections' own had a value for only 11, which missed by 0.02 eV on average, or as much as their size. Of the 16 classical barriers on the curves, 8 were under 0.1 eV, and the rest were 0.12 to 2.3 eV. So a high barrier or a small cross-section here doesn't show that the real capture is slow."}, "known_error": "A random sample, of 69 levels of 25 defects, was repeated in HSE06 in a cell about twice as large, at one k-point. In gaps over 2 eV the levels moved by 0.3% of the gap on average, the relaxation energies by 1.5% of their mean and the barriers by 5% of theirs. In narrower gaps those were 1.3%, 7% and 27%, the last mostly in a few cases. Cross-sections typically moved under twofold, but at worst by over 10⁵ (in Ge). By the later, fuller set of those repeats, about one in nine distances between the minima, and one in seven Huang–Rhys factors, moved by 10% or more. Searching 26 crossings in all coordinates changed their barriers by about 20% of their mean, and lowered 5 by over 0.1 eV. In a small cell, VASP's HSE06 repeated 172 sums of the two relaxation energies to 0.3% of their mean in the wider gaps, and to 0.5% in the narrower. In one more it ended in another electronic state, and was 55% higher. A barrier that rests on an extended curve is rough. Searching 47 defects again, with three times the random moves, found a state that was over 0.1 eV lower at 5 of their 154 stable charges (3%), all in oxides.", "definitions": "Q is the mass-weighted distance along the straight line from the higher charge's minimum (x = 0) to the lower's (x = 1). A charge's relaxation energy is its energy at the other's structure above its own minimum. Its phonon energy is from the cell's curvature along Q about that minimum, and its Huang–Rhys factor counts the phonons in its relaxation. A barrier on the curves is the least classical energy at which the two states meet, with the carrier at its band's edge. Tunnelling or a crossing off the line can make a real activation energy far lower, and a repulsive centre's field adds to it. Marcus's is (released − λ)²/4λ, for the mean relaxation energy λ, where the two are within twofold. A capture is inverted if it releases more than the final charge's relaxation energy. Light's energies are vertical ones, between the level and that band's edge. They're given where they lie in the gap and both charges keep the carrier on the defect, and don't show that it glows. A width is at half height, for a Gaussian. It takes one vibration along the line for all those in the cell, and so is narrower than they would give wherever soft and stiff ones both take part. A cross-section is for direct capture by many phonons alone, into one final structure, and is the coefficient over √(3kT/m), with the density-of-states mass. It leaves out capture through excited or hydrogen-like states, other vibrations, Auger capture and light, so a real one can be far larger. The carrier is taken to be in its band, though many oxides trap holes by themselves. A host's atom between the sites, with an empty site beside it, has sometimes just swung aside by about 1 Å, with its bonds whole. A small v is a vacancy.", "notes_with_values_in_HSE06_unless_they_name_another_method": ["Some of these results are doubtful; see the notes after them."], "band_gap_eV": {"HSE06": 1.35, "DD-r²SCAN": 1.35, "HISS": 1.72, "r²SCAN": 0.96}, "level_above_valence_band_eV": {"HSE06": -0.01, "DD-r²SCAN": 0.03, "HISS": -0.02, "r²SCAN": -0.06}, "distance_between_the_minima_u½Å": {"HSE06": 2.71, "DD-r²SCAN": 2.45, "HISS": 2.66, "r²SCAN": 2.36}, "longest_move_of_an_atom_Å": {"HSE06": 0.13, "DD-r²SCAN": 0.11, "HISS": 0.13, "r²SCAN": 0.1}, "part_of_each_relaxation_energy_from_ions_beyond_the_cell_eV": 0.01, "states": [{"charge": 2, "net_spin_μB": 0, "structure_in_HSE06": "One Rh lies on a 4-fold site of Ga, with 4 As at 2.36 to 2.37 Å.", "relaxation_energy_eV": {"HSE06": 0.15, "DD-r²SCAN": 0.13, "HISS": 0.16, "r²SCAN": 0.12}, "phonon_energy_meV": {"HSE06": 12, "DD-r²SCAN": 13, "HISS": 13, "r²SCAN": 12}, "Huang_Rhys_factor": {"HSE06": 11.0, "DD-r²SCAN": 9.6, "HISS": 12.0, "r²SCAN": 8.6}}, {"charge": 1, "net_spin_μB": 1, "structure_in_HSE06": "One Rh lies on a 4-fold site of Ga, with 4 As at 2.37 to 2.41 Å.", "relaxation_energy_eV": {"HSE06": 0.16, "DD-r²SCAN": 0.15, "HISS": 0.18, "r²SCAN": 0.13}, "phonon_energy_meV": {"HSE06": 13, "DD-r²SCAN": 14, "HISS": 14, "r²SCAN": 13}, "Huang_Rhys_factor": {"HSE06": 12.0, "DD-r²SCAN": 10.0, "HISS": 12.0, "r²SCAN": 9.0}}], "electron_capture": {"reaction": "Rh_Ga(+2) + e⁻ → Rh_Ga(+1)", "centre": "attractive", "energy_released_eV": {"HSE06": 1.36, "DD-r²SCAN": 1.32, "HISS": 1.74, "r²SCAN": 1.02}, "barrier_rests_on_an_extended_curve_in": "HSE06, DD-r²SCAN, HISS and r²SCAN", "barrier_on_the_curves_eV": {"HSE06": 2.04, "DD-r²SCAN": 2.17, "HISS": "over 2.5", "r²SCAN": 1.45}, "Marcus's_barrier_eV": {"HSE06": 2.35, "DD-r²SCAN": "over 2.5", "HISS": "over 2.5", "r²SCAN": 1.65}, "emitted_light_eV": {"HSE06": 1.2, "DD-r²SCAN": 1.17, "HISS": 1.56, "r²SCAN": 0.89}, "its_width_at_0_K_eV": {"HSE06": 0.12, "DD-r²SCAN": 0.11, "HISS": 0.13, "r²SCAN": 0.11}, "doubts_on_the_cross_section": "In HSE06 the capture releases over three times its relaxation energy, where one vibration gives far too little, and other routes usually take over. An attractive centre often captures much faster through its hydrogen-like states.", "direct_multiphonon_cross_section_at_300_K_cm²": {"HSE06": "under 1e-24", "DD-r²SCAN": "under 1e-24", "HISS": "under 1e-24", "r²SCAN": "under 1e-24"}, "in_HSE06": {"coupling_eV_per_u½Å": 0.0036, "coupling_taken_at": "Rh_Ga(+1)", "Sommerfeld_factor_at_300_K": 5.9}}, "hole_capture": {"reaction": "Rh_Ga(+1) + h⁺ → Rh_Ga(+2)", "centre": "repulsive", "energy_released_eV": {"HSE06": -0.01, "DD-r²SCAN": 0.03, "HISS": -0.02, "r²SCAN": -0.06}, "barrier_on_the_curves_eV": {"HSE06": 0.04, "DD-r²SCAN": 0.02, "HISS": 0.06, "r²SCAN": 0.07}, "Marcus's_barrier_eV": {"HSE06": 0.04, "DD-r²SCAN": 0.02, "HISS": 0.05, "r²SCAN": 0.07}, "absorbed_light_that_frees_the_carrier_eV": {"HSE06": 0.15, "DD-r²SCAN": 0.18, "HISS": 0.16, "r²SCAN": 0.07}, "direct_multiphonon_cross_section_at_300_K_cm²": {"HSE06": 1.8e-16, "DD-r²SCAN": 6.1e-16, "HISS": 9.2e-17}, "its_range_among_the_hybrids_in_decades": 0.8, "in_HSE06": {"coupling_eV_per_u½Å": 0.017, "coupling_taken_at": "Rh_Ga(+2)", "Sommerfeld_factor_at_300_K": 0.13, "coefficient_at_300_K_cm³_per_s": 2.8e-09, "cross_section_cm²": {"150 K": 3.3e-17, "450 K": 3.1e-16}, "its_activation_energy_near_300_K_eV": 0.04}}, "agreement_between_methods": {"the_level_lies": {"outside the gap": "HSE06, HISS and r²SCAN", "in the gap's lower half": "DD-r²SCAN"}, "the_lower_barrier_on_the_curves_is": {"the hole's": "HSE06, DD-r²SCAN, HISS and r²SCAN"}, "the_electron's_capture_is": {"inverted": "HSE06, DD-r²SCAN, HISS and r²SCAN"}, "the_hole's_capture_is": {"not inverted": "HSE06, DD-r²SCAN, HISS and r²SCAN"}, "range_of_λ_among_the_hybrids_as_percent_of_its_mean": 23}, "atoms_in_HSE06": {"orbital_that_takes_the_carrier": "By Löwdin's projections at x = 0.5 and one k-point, which can make like atoms differ, it has 27% on Rh1 (mostly d) and 26% on As1 (mostly p), and 8% on the half of the atoms that is furthest from the defect.", "bonds_and_near_distances_that_change_most_Å_from_+2_to_+1": ["Ga3–As1 2.523 → 2.470", "Ga4–As1 2.524 → 2.471", "Ga5–As1 2.523 → 2.471", "As1–Rh1 2.362 → 2.408", "Ga1–As3 2.514 → 2.472", "As2–Ga2 2.514 → 2.473"], "columns": "atom | place at x = 0, in Å from the defect's middle | move to x = 1, in Å | moments at x = 0 and 1, in μB | Bader charges likewise", "nearest_atoms": ["Rh1 | 0.00 0.00 0.00 | -0.05 0.05 -0.05 | 0.00 0.44 | -0.17 -0.14", "As1 | -1.36 1.36 -1.36 | -0.07 0.08 -0.07 | 0.00 0.18 | -0.46 -0.62", "As2 | 1.35 -1.35 -1.41 | 0.02 -0.02 0.08 | 0.00 0.03 | -0.48 -0.49", "As3 | -1.41 -1.35 1.35 | 0.08 -0.02 0.02 | 0.00 0.03 | -0.48 -0.49", "As4 | 1.35 1.41 1.35 | 0.01 -0.08 0.01 | 0.00 0.03 | -0.48 -0.49", "Ga1 | 0.01 -2.81 2.81 | 0.00 -0.02 0.02 | 0.00 0.03 | 0.80 0.80", "Ga2 | 2.81 -2.82 0.01 | 0.01 -0.01 0.00 | 0.00 0.03 | 0.80 0.80", "Ga3 | 0.03 2.85 -2.85 | -0.05 0.02 -0.02 | 0.00 0.01 | 0.80 0.81", "Ga4 | -2.85 2.85 0.03 | -0.02 0.02 -0.05 | 0.00 0.01 | 0.80 0.81", "Ga5 | -2.85 -0.03 -2.85 | -0.02 0.05 -0.02 | 0.00 0.01 | 0.80 0.81"]}, "curves_in_HSE06": {"columns": "x | Q in u½Å | the cell's energy in eV above its own minimum, of Rh_Ga(+2) | of Rh_Ga(+1). Brackets mark a point that the curve leaves out, as one charge's electrons are changing their state there or before it, and a dash one that wasn't obtained.", "points": ["-4.42 | -11.98 | 2.586 | –", "-3.23 | -8.75 | 1.395 | –", "-2.11 | -5.73 | 0.601 | –", "-1.03 | -2.79 | 0.142 | (0.378)", "0.00 | 0.00 | 0.000 | 0.148", "0.25 | 0.68 | 0.008 | 0.084", "0.50 | 1.36 | 0.033 | 0.038", "0.75 | 2.03 | 0.074 | 0.009", "1.00 | 2.71 | 0.131 | 0.000", "1.96 | 5.33 | 0.500 | 0.144", "2.96 | 8.03 | (1.105) | 0.607", "3.96 | 10.73 | – | 1.406", "4.99 | 13.55 | – | 2.603"]}, "host_crystal": {"primitive_cell_Å": ["2.8340 -2.8341 0.0000", "-2.8340 0.0000 -2.8340", "2.8340 2.8341 0.0000"], "supercell_matrix": [[3, 6, 3], [3, 0, 3], [3, 0, -3]], "nearest_image_Å": 17, "means_over_directions_in_r²SCAN": {"optical_permittivity": 11.67, "static_permittivity": 13.6, "mean_longitudinal_optical_phonon_meV": 36}, "masses_of_one_band_and_valley_in_HSE06": {"electron": {"density_of_states": 0.061, "harmonic_mean": 0.061}, "hole": {"density_of_states": 0.58, "harmonic_mean": 0.13}}}, "notes_on_the_results": {"notes_with_values_in_HSE06_unless_they_name_another_method": ["In HSE06, HISS and r²SCAN the level lies outside the gap, so one of the two charges would give up its carrier to a band.", "In this host bonds that should be equal can come out slightly unequal. "]}, "run_times": ["HSE06 relaxation and search for lower electronic states in our DFT code, 3 runs (216 atoms): 37 to 41 s each on one H100.", "HSE06 in our DFT code: both charges' relaxations, the points of both curves, and the searches for lower electronic states (216 atoms): 315 s on one H100.", "HSE06 relaxation of the perfect supercell, and band edges in the primitive cell, in our DFT code (216 atoms): 17 s on one H200.", "HSE06 electron–phonon couplings with the band edges in our DFT code (216 atoms): 281 s on one H100.", "DD-r²SCAN in our DFT code: both charges' relaxations, the points of both curves, and the searches for lower electronic states (216 atoms): 504 s on one H100.", "DD-r²SCAN relaxation of the perfect supercell, and band edges in the primitive cell, in our DFT code (216 atoms): 23 s on one H100.", "HISS in our DFT code: both charges' relaxations, the points of both curves, and the searches for lower electronic states (216 atoms): 511 s on one H100.", "HISS relaxation of the perfect supercell, and band edges in the primitive cell, in our DFT code (216 atoms): 28 s on one H200.", "r²SCAN in our DFT code: both charges' relaxations, the points of both curves, and the searches for lower electronic states (216 atoms): 2,816 s on 32 vCPUs (AMD EPYC 9755).", "r²SCAN relaxation of the perfect supercell, and band edges in the primitive cell, in our DFT code (216 atoms): 41 s on 32 vCPUs (AMD EPYC)."]}